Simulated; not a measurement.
{"series": "added X (7.8 per nm², or 1 for each (1×1) cell of the unreconstructed face), on bare Si(111), with adatoms and rest atoms (2×2)", "what_changes": "the halogen X", "about": "These values are gathered from the members' own records, and the series may have further members that aren't given here. A pair of members is compared in the methods that have both. The methods disagree on it if two put it in opposite orders, each by more than any stated margin, and it's otherwise too close to tell if one is within that margin. Signs are counted likewise. A percentage is null where the mean size is within the margin. Agreement between methods doesn't show that they're right.", "quantities": [{"quantity": "the mean energy of 1/2 X₂(g) → X(surface), in eV", "methods_and_checks": ["r²SCAN+rVV10, on the lowest structures that a search on learned potentials and DFT's relaxations found. A mean or a change counts from the starting surface. RPBE, rev-vdW-DF2 and HSE06 are single points on the r²SCAN+rVV10 structures and lattice, and of those only rev-vdW-DF2 has dispersion. The cell keeps the untreated lattice, so a modified layer can be strained. Energies have no zero-point, thermal or spin–orbit terms, and none is a barrier. Against measurements, r²SCAN+rVV10 overbound atoms on metals by a mean 12% of their bonds (28% for halogens), where RPBE erred by 5%, and its shifts of levels were off by 38%. Both missed our marks. No binding energy was checked on a semiconductor."], "members": [{"member": "F", "note": "Back bonds broken in the cell: 9. Added atoms that lie beneath a neighbour: 0. Atoms other than H, N, O, S and halogens that lie over 1.2 Å from the starting places that they best match: 3 Si (up to 3.4 Å). New bonds among the surface's own atoms: 3 Si–Si.", "r²SCAN+rVV10": -4.77, "RPBE": -4.29, "rev-vdW-DF2": -4.51, "HSE06": -4.7}, {"member": "Cl", "note": "Back bonds broken in the cell: 10. Added atoms that lie beneath a neighbour: 0. Atoms other than H, N, O, S and halogens that lie over 1.2 Å from the starting places that they best match: 3 Si (up to 5.4 Å). New bonds among the surface's own atoms: 4 Si–Si.", "r²SCAN+rVV10": -2.72, "RPBE": -2.2, "rev-vdW-DF2": -2.5, "HSE06": -2.54}, {"member": "Br", "note": "Back bonds broken in the cell: 10. Added atoms that lie beneath a neighbour: 0. Atoms other than H, N, O, S and halogens that lie over 1.2 Å from the starting places that they best match: 3 Si (up to 5.4 Å). New bonds among the surface's own atoms: 4 Si–Si.", "r²SCAN+rVV10": -2.34, "RPBE": -1.75, "rev-vdW-DF2": -2.13, "HSE06": -2.13}, {"member": "I", "note": "Back bonds broken in the cell: 10. Added atoms that lie beneath a neighbour: 0. Atoms other than H, N, O, S and halogens that lie over 1.2 Å from the starting places that they best match: 3 Si (up to 5.4 Å). New bonds among the surface's own atoms: 4 Si–Si.", "r²SCAN+rVV10": -1.79, "RPBE": -1.13, "rev-vdW-DF2": -1.63, "HSE06": -1.55}], "agreement": {"margin": 0.03, "all methods": {"on_each_member's_sign": {"agree": 4, "disagree": 0}, "on_each_pair's_order": {"agree": 6, "disagree": 0}}, "RPBE against r²SCAN+rVV10": {"on_each_member's_sign": {"agree": 4, "disagree": 0}, "on_each_pair's_order": {"agree": 6, "disagree": 0}, "mean_difference": 0.562, "mean_absolute_difference_as_percent_of_the_mean_size": 19.4, "mean_absolute_difference_in_changes_between_members_as_percent_of_their_mean_size": 6.5}, "rev-vdW-DF2 against r²SCAN+rVV10": {"on_each_member's_sign": {"agree": 4, "disagree": 0}, "on_each_pair's_order": {"agree": 6, "disagree": 0}, "mean_difference": 0.213, "mean_absolute_difference_as_percent_of_the_mean_size": 7.3, "mean_absolute_difference_in_changes_between_members_as_percent_of_their_mean_size": 3.3}, "HSE06 against r²SCAN+rVV10": {"on_each_member's_sign": {"agree": 4, "disagree": 0}, "on_each_pair's_order": {"agree": 6, "disagree": 0}, "mean_difference": 0.175, "mean_absolute_difference_as_percent_of_the_mean_size": 6.0, "mean_absolute_difference_in_changes_between_members_as_percent_of_their_mean_size": 5.8}}}, {"quantity": "the rise of the vacuum level over the slab's inside, in eV", "methods_and_checks": ["r²SCAN+rVV10, on the lowest structures that a search on learned potentials and DFT's relaxations found. A mean or a change counts from the starting surface. RPBE, rev-vdW-DF2 and HSE06 are single points on the r²SCAN+rVV10 structures and lattice, and of those only rev-vdW-DF2 has dispersion. The cell keeps the untreated lattice, so a modified layer can be strained. Energies have no zero-point, thermal or spin–orbit terms, and none is a barrier. Against measurements, r²SCAN+rVV10 overbound atoms on metals by a mean 12% of their bonds (28% for halogens), where RPBE erred by 5%, and its shifts of levels were off by 38%. Both missed our marks. No binding energy was checked on a semiconductor. A rebuilt layer's shift of levels depends on the structure that its search ended in, which all the methods share. In 76 such layers a second search moved it by a mean 22% (0.24 eV) in r²SCAN+rVV10, and by up to 2 eV, with a change of sign. It moved 78 plain overlayers' shifts by a mean 4%, and seven of those by 0.05 to 0.5 eV."], "members": [{"member": "F", "r²SCAN+rVV10": 1.3, "RPBE": 1.27, "rev-vdW-DF2": 1.32, "HSE06": 1.49}, {"member": "Cl", "r²SCAN+rVV10": 0.82, "RPBE": 0.81, "rev-vdW-DF2": 0.84, "HSE06": 0.98}, {"member": "Br", "r²SCAN+rVV10": 0.59, "RPBE": 0.53, "rev-vdW-DF2": 0.58, "HSE06": 0.73}, {"member": "I", "r²SCAN+rVV10": 0.25, "RPBE": 0.19, "rev-vdW-DF2": 0.25, "HSE06": 0.38}], "agreement": {"margin": 0.03, "all methods": {"on_each_member's_sign": {"agree": 4, "disagree": 0}, "on_each_pair's_order": {"agree": 6, "disagree": 0}}, "RPBE against r²SCAN+rVV10": {"on_each_member's_sign": {"agree": 4, "disagree": 0}, "on_each_pair's_order": {"agree": 6, "disagree": 0}, "mean_difference": -0.04, "mean_absolute_difference_as_percent_of_the_mean_size": 5.4, "mean_absolute_difference_in_changes_between_members_as_percent_of_their_mean_size": 5.3}, "rev-vdW-DF2 against r²SCAN+rVV10": {"on_each_member's_sign": {"agree": 4, "disagree": 0}, "on_each_pair's_order": {"agree": 6, "disagree": 0}, "mean_difference": 0.0075, "mean_absolute_difference_as_percent_of_the_mean_size": 1.7, "mean_absolute_difference_in_changes_between_members_as_percent_of_their_mean_size": 3.3}, "HSE06 against r²SCAN+rVV10": {"on_each_member's_sign": {"agree": 4, "disagree": 0}, "on_each_pair's_order": {"agree": 6, "disagree": 0}, "mean_difference": 0.155, "mean_absolute_difference_as_percent_of_the_mean_size": 20.9, "mean_absolute_difference_in_changes_between_members_as_percent_of_their_mean_size": 5.9}}}, {"quantity": "the energy to take off SiX₂(g), in eV", "methods_and_checks": ["r²SCAN+rVV10. Each value is one local removal from the lowest structure that a search found, with ligands from within 5 Å. What stays behind was only relaxed, so a value is an upper bound, and can jump by several eV between members with the atom that was within reach and how well its hole heals. All the methods share those structures, so their agreement doesn't make such a jump a trend in etching. None has been checked against a measurement. RPBE, rev-vdW-DF2 and HSE06 are single points on the r²SCAN+rVV10 structures and lattice, and of those only rev-vdW-DF2 has dispersion. The cell keeps the untreated lattice, so a modified layer can be strained. Energies have no zero-point, thermal or spin–orbit terms, and none is a barrier."], "members": [{"member": "F", "note": "Bonds cut: 3 Si–Si and 1 Si–F. It had 1 of its 2 ligands, and took 1 from other atoms. With the rest in its lowest known form it would be 2.84 eV in r²SCAN+rVV10.", "r²SCAN+rVV10": 3.34, "RPBE": 2.63, "rev-vdW-DF2": 2.96, "HSE06": 3.13}, {"member": "Cl", "note": "Bonds cut: 3 Si–Si and 1 Si–Cl. It had 1 of its 2 ligands, and took 1 from other atoms.", "r²SCAN+rVV10": 3.74, "RPBE": 2.44, "rev-vdW-DF2": 3.1, "HSE06": 3.23}, {"member": "Br", "note": "Bonds cut: 3 Si–Si and 1 Si–Br. It had 1 of its 2 ligands, and took 1 from other atoms.", "r²SCAN+rVV10": 3.95, "RPBE": 2.17, "rev-vdW-DF2": 3.29, "HSE06": 3.25}, {"member": "I", "note": "Bonds cut: 3 Si–Si and 1 Si–I. It had 1 of its 2 ligands, and took 1 from other atoms.", "r²SCAN+rVV10": 3.38, "RPBE": 1.2, "rev-vdW-DF2": 2.74, "HSE06": 2.57}], "agreement": {"margin": 0.03, "all methods": {"on_each_member's_sign": {"agree": 4, "disagree": 0}, "on_each_pair's_order": {"agree": 2, "disagree": 4}}, "RPBE against r²SCAN+rVV10": {"on_each_member's_sign": {"agree": 4, "disagree": 0}, "on_each_pair's_order": {"agree": 2, "disagree": 4}, "mean_difference": -1.49, "mean_absolute_difference_as_percent_of_the_mean_size": 41.4, "mean_absolute_difference_in_changes_between_members_as_percent_of_their_mean_size": 223.3}, "rev-vdW-DF2 against r²SCAN+rVV10": {"on_each_member's_sign": {"agree": 4, "disagree": 0}, "on_each_pair's_order": {"agree": 5, "disagree": 1}, "mean_difference": -0.58, "mean_absolute_difference_as_percent_of_the_mean_size": 16.1, "mean_absolute_difference_in_changes_between_members_as_percent_of_their_mean_size": 38.4}, "HSE06 against r²SCAN+rVV10": {"on_each_member's_sign": {"agree": 4, "disagree": 0}, "on_each_pair's_order": {"agree": 4, "disagree": 1, "too_close_to_tell": 1}, "mean_difference": -0.558, "mean_absolute_difference_as_percent_of_the_mean_size": 15.5, "mean_absolute_difference_in_changes_between_members_as_percent_of_their_mean_size": 90.9}}}, {"quantity": "the energy to take off SiX₄(g), in eV", "methods_and_checks": ["r²SCAN+rVV10. Each value is one local removal from the lowest structure that a search found, with ligands from within 5 Å. What stays behind was only relaxed, so a value is an upper bound, and can jump by several eV between members with the atom that was within reach and how well its hole heals. All the methods share those structures, so their agreement doesn't make such a jump a trend in etching. None has been checked against a measurement. RPBE, rev-vdW-DF2 and HSE06 are single points on the r²SCAN+rVV10 structures and lattice, and of those only rev-vdW-DF2 has dispersion. The cell keeps the untreated lattice, so a modified layer can be strained. Energies have no zero-point, thermal or spin–orbit terms, and none is a barrier."], "members": [{"member": "F", "note": "Bonds cut: 2 Si–F and 2 Si–Si. It had 2 of its 4 ligands, and took 2 from other atoms. With the rest in its lowest known form it would be 2.36 eV in r²SCAN+rVV10.", "r²SCAN+rVV10": 2.52, "RPBE": 1.85, "rev-vdW-DF2": 2.28, "HSE06": 2.35}, {"member": "Cl", "note": "Bonds cut: 3 Si–Si and 3 Si–Cl. It had 1 of its 4 ligands, and took 3 from other atoms.", "r²SCAN+rVV10": 3.66, "RPBE": 2.19, "rev-vdW-DF2": 3.29, "HSE06": 3.11}, {"member": "Br", "note": "Bonds cut: 3 Si–Si and 3 Si–Br. It had 1 of its 4 ligands, and took 3 from other atoms.", "r²SCAN+rVV10": 4.58, "RPBE": 2.51, "rev-vdW-DF2": 4.24, "HSE06": 3.73}, {"member": "I", "note": "Bonds cut: 3 Si–Si and 3 Si–I. It had 1 of its 4 ligands, and took 3 from other atoms. With the rest in its lowest known form it would be 3.96 eV in r²SCAN+rVV10.", "r²SCAN+rVV10": 4.11, "RPBE": 1.46, "rev-vdW-DF2": 3.56, "HSE06": 3.09}], "agreement": {"margin": 0.03, "all methods": {"on_each_member's_sign": {"agree": 4, "disagree": 0}, "on_each_pair's_order": {"agree": 4, "disagree": 2}}, "RPBE against r²SCAN+rVV10": {"on_each_member's_sign": {"agree": 4, "disagree": 0}, "on_each_pair's_order": {"agree": 4, "disagree": 2}, "mean_difference": -1.72, "mean_absolute_difference_as_percent_of_the_mean_size": 46.1, "mean_absolute_difference_in_changes_between_members_as_percent_of_their_mean_size": 98.6}, "rev-vdW-DF2 against r²SCAN+rVV10": {"on_each_member's_sign": {"agree": 4, "disagree": 0}, "on_each_pair's_order": {"agree": 6, "disagree": 0}, "mean_difference": -0.375, "mean_absolute_difference_as_percent_of_the_mean_size": 10.1, "mean_absolute_difference_in_changes_between_members_as_percent_of_their_mean_size": 14.5}, "HSE06 against r²SCAN+rVV10": {"on_each_member's_sign": {"agree": 4, "disagree": 0}, "on_each_pair's_order": {"agree": 5, "disagree": 0, "too_close_to_tell": 1}, "mean_difference": -0.648, "mean_absolute_difference_as_percent_of_the_mean_size": 17.4, "mean_absolute_difference_in_changes_between_members_as_percent_of_their_mean_size": 43.0}}}, {"quantity": "the energy to take off SiX(g), in eV", "methods_and_checks": ["r²SCAN+rVV10. Each value is one local removal from the lowest structure that a search found, with ligands from within 5 Å. What stays behind was only relaxed, so a value is an upper bound, and can jump by several eV between members with the atom that was within reach and how well its hole heals. All the methods share those structures, so their agreement doesn't make such a jump a trend in etching. None has been checked against a measurement. RPBE, rev-vdW-DF2 and HSE06 are single points on the r²SCAN+rVV10 structures and lattice, and of those only rev-vdW-DF2 has dispersion. The cell keeps the untreated lattice, so a modified layer can be strained. Energies have no zero-point, thermal or spin–orbit terms, and none is a barrier."], "members": [{"member": "Cl", "note": "Bonds cut: 3 Si–Si. It had 1 of its 1 ligand already.", "r²SCAN+rVV10": 4.41, "RPBE": 3.52, "rev-vdW-DF2": 4.1, "HSE06": 4.07}, {"member": "Br", "note": "Bonds cut: 3 Si–Si. It had 1 of its 1 ligand already.", "r²SCAN+rVV10": 4.56, "RPBE": 3.48, "rev-vdW-DF2": 4.22, "HSE06": 4.14}, {"member": "I", "note": "Bonds cut: 3 Si–Si. It had 1 of its 1 ligand already.", "r²SCAN+rVV10": 4.61, "RPBE": 3.22, "rev-vdW-DF2": 4.12, "HSE06": 4.15}], "agreement": {"margin": 0.03, "all methods": {"on_each_member's_sign": {"agree": 3, "disagree": 0}, "on_each_pair's_order": {"agree": 0, "disagree": 3}}, "RPBE against r²SCAN+rVV10": {"on_each_member's_sign": {"agree": 3, "disagree": 0}, "on_each_pair's_order": {"agree": 0, "disagree": 3}, "mean_difference": -1.12, "mean_absolute_difference_as_percent_of_the_mean_size": 24.7, "mean_absolute_difference_in_changes_between_members_as_percent_of_their_mean_size": 250.0}, "rev-vdW-DF2 against r²SCAN+rVV10": {"on_each_member's_sign": {"agree": 3, "disagree": 0}, "on_each_pair's_order": {"agree": 1, "disagree": 1, "too_close_to_tell": 1}, "mean_difference": -0.38, "mean_absolute_difference_as_percent_of_the_mean_size": 8.4, "mean_absolute_difference_in_changes_between_members_as_percent_of_their_mean_size": 90.0}, "HSE06 against r²SCAN+rVV10": {"on_each_member's_sign": {"agree": 3, "disagree": 0}, "on_each_pair's_order": {"agree": 2, "disagree": 0, "too_close_to_tell": 1}, "mean_difference": -0.407, "mean_absolute_difference_as_percent_of_the_mean_size": 9.0, "mean_absolute_difference_in_changes_between_members_as_percent_of_their_mean_size": 60.0}}}]}